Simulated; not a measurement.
{"formula": "NaNb3Te4O16", "space_group": "P2_1/m", "property": "Bader charges", "method": {"name": "r²SCAN, with Bader's analysis of the density", "program": "our DFT code", "known_error": "In our tests on over 100 crystals, our DFT code's and VASP's mean charges of an element differed by 0.01 e in the median, and by about 0.3 e at most, in perchlorates, where our DFT code's match a calculation with all the electrons."}, "notes": ["Sites are numbered by element in the order of the structure's list, and are given only where an element's atoms differ by 0.05 e or more.", "A Bader charge is not an oxidation state: in a salt it's usually smaller, and in an alloy it also counts how the atoms share the space.", "Our own script averages the atoms' charges, and gives any maximum of the density on a bond between two like atoms of a non-metal or metalloid to those atoms.", "The values leave out spin–orbit coupling.", "The remaining notes are on the crystal's structure and ground state.", "The gap in r²SCAN is typically 20 to 30% too narrow, by our tests."], "structure": {"cell": {"a": 6.635, "b": 7.46, "c": 14.161, "beta": 102.9}, "sites": [["Na", "2a", 0, 0, 0], ["Nb", "2d", 0.5, 0, 0.5], ["Nb", "4f", 0.424, 0.0003, 0.2253], ["Te", "2e", 0.014, 0.25, 0.5025], ["Te", "2e", 0.0706, 0.25, 0.7883], ["Te", "2e", 0.5578, 0.25, 0.0011], ["Te", "2e", 0.9078, 0.25, 0.2253], ["O", "2e", 0.1932, 0.25, 0.9183], ["O", "2e", 0.357, 0.25, 0.1883], ["O", "2e", 0.4901, 0.25, 0.7607], ["O", "2e", 0.5787, 0.25, 0.5201], ["O", "2e", 0.8534, 0.25, 0.0793], ["O", "2e", 0.8761, 0.25, 0.3758], ["O", "4f", 0.1221, 0.5616, 0.2028], ["O", "4f", 0.2025, 0.0601, 0.4928], ["O", "4f", 0.2804, 0.5549, 0.7824], ["O", "4f", 0.3752, 0.5589, 0.0731], ["O", "4f", 0.4533, 0.0338, 0.3574]], "relaxed_in": "r²SCAN", "starting_structure": "a measured one from the Crystallography Open Database"}, "values": {"mean_charges_e": {"Na": 0.9, "Nb": 2.93, "Te": 2.45, "O": -1.22}, "charges_of_unlike_sites_e": {"Te1": 2.44, "Te2": 2.41, "Te3": 2.43, "Te4": 2.5, "O1": -1.22, "O2": -1.19, "O3": -1.19, "O4": -1.16, "O5": -1.27, "O6": -1.21, "O7": -1.26, "O8": -1.24, "O9": -1.24, "O10": -1.26, "O11": -1.13}, "mean_basin_volumes_Å3": {"Na": 9.0, "Nb": 9.0, "Te": 17.4, "O": 14.7}}, "ground_state": {"method": "r²SCAN", "program": "our DFT code", "energy_above_hull_meV_per_atom": 0, "magnetic_order": "none"}, "run_times": {"this_property": ["Our DFT code, r²SCAN single point with Bader charges (48 atoms, 60 k-points): 43 s on 16 vCPUs (AMD EPYC)."]}}